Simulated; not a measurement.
{"formula": "Cd4Te3Se", "space_group": "P-43m", "property": "Seebeck coefficient against doping and temperature", "of": {"carriers": "holes"}, "method": {"name": "Boltzmann equation at a constant relaxation time, on r²SCAN's bands with spin–orbit coupling and without rVV10", "program": "The DFT code and BoltzTraP2 26.3.1", "known_error": "In our tests on 18 doped crystals with gaps under 1 eV in r²SCAN, it missed 76 measured coefficients by 24 μV/K in the median, and nine in ten by under 100."}, "notes": ["BoltzTraP2 interpolated the bands from 58 k-points that symmetry leaves distinct, and misses further points near the edges by about 1 meV.", "Each mass is that of one parabolic band with as many holes and the same conductivity or Seebeck coefficient. Those are of the holes alone, and count the undoped crystal's own among them.", "While one sign of carrier conducts, the coefficient depends on how the relaxation time changes with energy, and not on its length. The second set of values has scattering in proportion to the density of states, which in doped crystals missed measurements by more, nearly always falling short, and sometimes had the wrong sign.", "The highest power factor is sought among the dopings of 10¹⁷ to 10²¹ per cm³ that give the coefficient the carriers' own sign, and leave the Fermi level within 0.5 eV of the gap.", "Doping only moves the Fermi level in the static crystal's bands, which is crude at 10²¹ per cm³. Phonon drag and polarons are left out, and whether the crystal can be so doped or so heated isn't calculated.", "The remaining notes are on the crystal's structure and ground state.", "Without spin–orbit coupling, a narrow gap in r²SCAN+rVV10 of a compound of Sb, Te, Hg or Tl can be too wide as well as too narrow.", "With spin–orbit coupling a gap in r²SCAN+rVV10 is usually too narrow, so it needn't be nearer the real one than the gap without."], "caution": "Some of these results are doubtful; see the notes after them.", "structure": {"cell": {"a": 6.414}, "sites": [["Cd", "4e", 0.2409, 0.2409, 0.2409], ["Te", "3c", 0, 0.5, 0.5], ["Se", "1a", 0, 0, 0]], "relaxed_in": "r²SCAN+rVV10", "starting_structure": "an ordered model of a disordered alloy, made by putting other elements into a structure from the Materials Project or the Crystallography Open Database and relaxing it with the learned potential PET-OMat"}, "values": {"net_doping_per_cm3": [1e+18, 1e+19, 1e+20, 1e+21], "seebeck_coefficient_microvolt_per_K": {"300 K": [478, 284, 115, 35], "600 K": [575, 378, 192, 70], "900 K": [550, 438, 248, 102]}, "seebeck_coefficient_with_scattering_by_density_of_states_microvolt_per_K": {"300 K": [423, 231, 75, 9], "600 K": [511, 318, 136, 23], "900 K": [-240, 347, 181, 39]}, "conductivity_over_relaxation_time_1e18_per_ohm_m_s": {"300 K": [0.046, 0.46, 4.4, 34], "600 K": [0.043, 0.43, 4.1, 33], "900 K": [0.043, 0.39, 3.8, 32]}, "undoped_seebeck_coefficient_microvolt_per_K": {"600 K": -498, "900 K": -329}, "undoped_seebeck_coefficient_with_scattering_by_density_of_states_microvolt_per_K": {"600 K": -689, "900 K": -455}, "undoped_conductivity_over_relaxation_time_1e18_per_ohm_m_s": {"600 K": 0.0011, "900 K": 0.029}, "undoped_carriers_of_each_sign_per_cm3": {"600 K": 3600000000000000.0, "900 K": 1.1e+17}, "fermi_level_below_the_valence_band_top_eV": {"300 K": [-0.08, -0.02, 0.08, 0.33], "600 K": [-0.22, -0.09, 0.05, 0.32], "900 K": [-0.38, -0.2, 0.0, 0.29]}, "conductivity_mass_in_electron_masses": {"300 K": [0.61, 0.61, 0.64, 0.83], "600 K": [0.66, 0.66, 0.68, 0.85], "900 K": [0.71, 0.71, 0.73, 0.88]}, "seebeck_mass_in_electron_masses": {"300 K": [0.89, 0.89, 0.92, 1.2], "600 K": [0.94, 0.94, 0.97, 1.2], "900 K": [1.0, 1.0, 1.0, 1.2]}, "highest_power_factor_over_relaxation_time_1e10_W_per_m_K2_s": {"300 K": 5.9, "600 K": 17, "900 K": 33}, "doping_at_that_power_factor_per_cm3": {"300 K": 8e+19, "600 K": 3e+20, "900 K": 9e+20}, "seebeck_coefficient_at_that_power_factor_microvolt_per_K": {"300 K": 129, "600 K": 122, "900 K": 109}, "gap_of_these_bands_eV": 0.84}, "ground_state": {"method": "r²SCAN+rVV10", "program": "dft", "energy_above_hull_meV_per_atom": 11, "magnetic_order": "none"}, "notes_on_the_results": {"notes": ["The undoped crystal's own electrons and holes change the coefficient by 10 μV/K or more up to 10¹⁸ per cm³ at 900 K, and the second set's often at heavier doping and lower temperature too. Those values hang on the gap, and on giving electrons and holes the same relaxation time. r²SCAN usually makes a gap too narrow. HSE06 gives these bands a gap of 1.17 eV.", "The bands have a gap of 0.84 eV, against a gap of 1.07 eV without spin–orbit coupling.", "Within 0.3 eV of their top, the valence bands have maxima at Γ (one valley, shared by 2 bands).", "The undoped values hang on the gap, and the coefficient above all on the assumption that electrons and holes have the same relaxation time. At 600 K they hold only for a perfect crystal, since a real one's defects can outnumber so few carriers. At 300 K the gap is too wide for the sums to give them."]}, "run_times": {"this_property": ["r²SCAN single point, 2 runs (8 atoms): 7 s (32 k-points) and 11 s (128 k-points) on 4 vCPUs (AMD EPYC).", "r²SCAN single point with band energies, 2 runs (8 atoms, 32 k-points): 4 s (bands at 2 k-points) and 7 s (bands at 19 k-points) on 4 vCPUs (AMD EPYC).", "r²SCAN+SOC single point with band energies, 2 runs (8 atoms, 32 k-points): 25 s (bands at 10 k-points) and 41 s (bands at 14 k-points) on 4 vCPUs (AMD EPYC).", "r²SCAN+SOC single point with band energies, 2 runs (8 atoms, 32 k-points): 13 s (bands at 16 k-points) and 24 s (bands at 46 k-points) on 16 vCPUs (AMD EPYC).", "BoltzTraP2, band interpolation and Boltzmann transport (8 atoms, 12 bands, 58 irreducible k-points): 5 s on 4 vCPUs (AMD EPYC).", "BoltzTraP2, band interpolation and search for valleys (8 atoms, 12 bands, 58 irreducible k-points): 5 s on 4 vCPUs (AMD EPYC).", "Together these used 17 vCPU-minutes."]}}